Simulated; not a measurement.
{"material": "amorphous SiO₂/largely crystalline HfO₂ with an oxide layer of 75% W and 25% Rb", "family": "dipole layers between amorphous silica and largely crystalline hafnia", "design": {"dopant": "W", "codopant": "Rb", "share": 25}, "added_cations_1e14_per_cm2": {"Rb": 1.81, "W": 5.44}, "method": "Learned potentials made this structure. NEP89 quenched the two films, and PET-MAD relaxed them, and then, with every mass set to 25 u, melted the middle of the stack at 5000 K, held it at 3200 K for 4.5 ps, cooled it to 1400 K in 9 ps and then to 100 K, and relaxed it. r²SCAN at 500 eV (PAW, Γ point, dipole correction) then relaxed it for up to 12 steps, towards 0.12 eV/Å. Atoms tagged 0 stayed where the potentials put them, and those tagged 2 moved as one body. The undoped stacks' and crystalline oxides' values were calculated beforehand in the DFT code, with the same PAW files. A threshold shift is the vacuum step of a blank, which is the same stack with a layer of HfO₂, less this stack's.", "check_against_measurements": "This method missed its check: for six elements, differences between mean shifts were 0.32 V off, where 0.25 was allowed and predicting no change gives 0.44. That supports a large change's direction, and not its size. The other quantities are unchecked. No measured shift was compared for Rb. No measured shift was compared for W.", "limits": "There is no silicon channel, gate metal or fixed charge, and the layer was put at the interface by hand. The potentials have no explicit long-range electrostatics. PET-MAD's energies favour large dipoles more than r²SCAN's do, so it probably exaggerates differences between layers. The slab's free faces can set its gap. The melt's height is fixed by an assumed volume for each oxide, which the added thickness mostly repeats.", "note": "This is one small glass. Its step scatters from glass to glass by 0.6 to 1.2 V, depending on the layer, so only the mean of many is a prediction. A state's shares are as the DFT code divides it among the atoms, and another division would give other shares.", "zero_of_the_shifts": "The blank only adds HfO₂ to HfO₂, which should shift nothing, yet its vacuum step lies 0.26 ± 0.05 V from that of the stack with no layer, for an unknown cause. So the zero of these shifts is unsure by about that much, and those from the blank were mostly more negative than the measured ones.", "threshold_shift_of_all_cells_V": {"mean": -0.943, "standard_error": 0.091, "cells": 125, "mean_from_the_stack_with_no_layer": -0.665}, "r2SCAN": {"vacuum_step_hafnia_less_silica_eV": -1.074, "slab_gap_eV": 3.306, "highest_filled_state_shares": {"O": 0.94, "Si": 0.0, "Hf": 0.06, "W": 0.0, "Rb": 0.0}, "lowest_empty_state_shares": {"O": 0.38, "Si": 0.0, "Hf": 0.07, "W": 0.55, "Rb": 0.0}, "threshold_shift_V": 0.124, "largest_force_left_eV_per_angstrom": 0.12, "dopants": {"Rb": {"effective_coordination_number": 6.38, "oxygen_bond_angstrom": 3.055, "share_of_its_oxygens_on_Si": 0.29, "share_of_its_oxygens_on_Hf": 0.21}, "W": {"effective_coordination_number": 4.14, "oxygen_bond_angstrom": 1.803, "share_of_its_oxygens_on_Si": 0.22, "share_of_its_oxygens_on_Hf": 0.48}}, "Si_O_Si_bridges": 45, "oxygens_on_one_Si": 6, "O_O_bonds": 0}, "structure_from_the_learned_potentials": {"cell_angstrom": [10.5, 10.5, 30.0], "elements": "O O O O Si O O Si O O O Si O O Si O O Si O O O O O O O O O O Si O Si O Si O O Si O Si O O O O Si O Si O O Si O O Si Si Si O O Si O O O O O Si Si O Si Si O Si Si Si O O O O O O O O O O Hf Hf Hf Hf Hf O Hf O O Hf Hf O O O O O O O O Hf O O O Hf Hf O Hf O O Hf Hf O Hf O O Hf O O O O O O Hf O O Hf Hf Hf O O Hf Hf Hf O Hf O O O O O O O O O O O W O O O O W Rb W W O O W O W O O O O Rb O O O O O O", "tags": "010000101011000010001100101101100111011101101010101010001111111000110110212121212221211122121222221122121221111222212111122112112111222211111221111111111111111111111111111", "positions_angstrom": [[1.927, 1.31, 7.431], [8.784, 8.461, 11.87], [3.949, 4.829, 5.66], [0.362, 1.265, 5.31], [1.901, 1.433, 5.798], [4.692, 8.739, 5.176], [6.792, 6.47, 12.04], [2.369, 4.428, 5.79], [1.512, 1.511, 11.952], [0.579, 6.617, 7.234], [9.258, 5.824, 11.597], [5.676, 5.522, 11.333], [9.398, 4.539, 7.011], [5.057, 4.369, 7.86], [8.849, 8.543, 5.856], [2.846, 0.21, 5.284], [1.086, 9.353, 11.678], [0.757, 1.27, 8.547], [10.086, 7.746, 5.134], [2.122, 8.178, 5.655], [8.785, 2.081, 13.419], [8.984, 8.406, 17.045], [7.41, 8.107, 5.223], [7.438, 3.297, 8.236], [5.421, 2.685, 9.804], [5.612, 6.641, 6.469], [4.83, 7.801, 9.172], [2.329, 7.862, 9.918], [5.364, 5.053, 6.43], [0.682, 4.041, 11.618], [4.57, 2.905, 11.152], [6.166, 9.104, 7.294], [8.04, 3.655, 6.759], [3.056, 3.344, 10.806], [10.341, 4.994, 9.324], [8.909, 8.324, 8.997], [9.86, 1.13, 7.743], [0.564, 0.249, 12.284], [7.326, 0.881, 11.471], [0.837, 2.463, 9.605], [2.357, 2.89, 5.236], [8.415, 9.775, 9.535], [8.161, 7.015, 11.326], [6.804, 4.389, 5.948], [1.565, 2.827, 11.019], [1.598, 4.3, 7.245], [3.926, 8.883, 11.568], [5.981, 8.136, 5.986], [9.603, 0.55, 11.46], [1.528, 5.65, 5.035], [8.588, 1.886, 11.845], [9.491, 1.085, 6.156], [6.111, 3.851, 8.957], [8.904, 10.156, 5.704], [3.611, 9.394, 7.482], [0.962, 7.053, 5.716], [5.275, 4.096, 12.016], [10.398, 8.094, 9.564], [8.005, 7.188, 9.717], [1.127, 10.377, 9.334], [8.821, 3.23, 10.967], [8.101, 9.849, 11.131], [3.843, 7.68, 10.433], [8.875, 8.168, 7.43], [4.966, 9.235, 8.373], [0.256, 5.11, 7.749], [6.394, 5.101, 9.937], [9.865, 4.54, 10.818], [3.306, 9.262, 5.882], [1.142, 8.947, 10.088], [5.033, 10.331, 9.553], [8.444, 2.309, 5.936], [2.544, 6.614, 24.903], [4.319, 3.063, 19.271], [2.54, 1.364, 24.906], [1.357, 9.279, 18.801], [6.042, 9.054, 24.961], [7.901, 0.145, 18.782], [4.289, 1.404, 22.951], [4.322, 5.647, 19.267], [9.542, 5.242, 23.431], [4.292, 2.657, 24.536], [0.793, 7.906, 24.533], [9.283, 1.531, 17.711], [7.791, 7.906, 24.533], [3.898, 8.159, 19.009], [0.832, 6.953, 20.953], [9.518, 0.306, 21.359], [7.791, 1.406, 22.951], [0.792, 2.656, 24.534], [0.6, 1.842, 20.86], [2.543, 9.054, 24.965], [2.616, 8.139, 21.137], [0.794, 4.128, 23.145], [0.788, 1.405, 22.95], [2.542, 3.805, 24.963], [9.541, 6.61, 24.903], [7.789, 6.656, 22.949], [7.698, 5.429, 19.61], [3.16, 6.692, 17.659], [6.04, 6.613, 24.903], [9.542, 3.802, 24.957], [2.533, 5.503, 21.336], [2.544, 10.492, 23.436], [0.04, 7.429, 18.004], [6.042, 1.364, 24.906], [6.042, 5.243, 23.432], [0.809, 3.656, 19.603], [9.704, 5.596, 21.251], [7.784, 7.002, 20.798], [5.998, 4.269, 19.51], [7.792, 9.379, 23.145], [6.042, 10.493, 23.436], [9.543, 9.05, 24.957], [6.043, 3.804, 24.96], [7.873, 1.393, 20.808], [4.29, 6.654, 22.946], [10.272, 3.144, 16.989], [6.234, 2.771, 20.84], [2.356, 0.131, 21.229], [5.874, 5.448, 21.288], [4.292, 4.127, 23.146], [4.292, 7.905, 24.533], [1.576, 7.38, 16.732], [8.124, 2.779, 18.955], [7.792, 2.657, 24.534], [4.483, 1.638, 20.794], [2.694, 4.221, 19.753], [4.292, 9.377, 23.147], [9.378, 2.874, 21.13], [9.402, 4.319, 19.515], [4.463, 6.979, 20.891], [9.544, 10.492, 23.434], [0.796, 9.379, 23.147], [2.542, 5.242, 23.433], [7.792, 4.129, 23.144], [1.105, 4.726, 14.981], [6.083, 8.002, 21.17], [9.707, 7.813, 20.023], [1.592, 6.485, 19.186], [2.533, 4.652, 17.553], [9.542, 1.36, 24.906], [0.791, 6.653, 22.949], [5.269, 4.062, 14.847], [4.495, 1.47, 11.852], [6.234, 9.389, 16.741], [5.184, 10.215, 11.679], [9.864, 5.644, 18.009], [6.252, 4.366, 17.477], [2.263, 2.354, 15.845], [4.256, 6.307, 11.173], [2.783, 9.519, 19.768], [9.912, 7.002, 14.38], [5.909, 5.245, 15.929], [1.386, 3.739, 16.362], [0.183, 0.205, 13.816], [2.61, 2.632, 21.041], [7.51, 9.095, 17.848], [10.046, 0.264, 16.289], [9.029, 0.689, 14.814], [6.607, 9.13, 11.261], [6.077, 0.346, 21.293], [0.131, 1.157, 19.068], [3.946, 0.326, 19.242], [5.002, 1.348, 15.7], [5.363, 10.147, 13.386], [8.086, 9.834, 14.389], [4.6, 6.516, 16.306], [7.015, 7.8, 18.919], [7.974, 1.64, 15.972], [7.346, 5.961, 15.268]]}, "structure_after_r2SCAN": {"cell_angstrom": [10.5, 10.5, 30.0], "elements": "O O O O Si O O Si O O O Si O O Si O O Si O O O O O O O O O O Si O Si O Si O O Si O Si O O O O Si O Si O O Si O O Si Si Si O O Si O O O O O Si Si O Si Si O Si Si Si O O O O O O O O O O Hf Hf Hf Hf Hf O Hf O O Hf Hf O O O O O O O O Hf O O O Hf Hf O Hf O O Hf Hf O Hf O O Hf O O O O O O Hf O O Hf Hf Hf O O Hf Hf Hf O Hf O O O O O O O O O O O W O O O O W Rb W W O O W O W O O O O Rb O O O O O O", "tags": "010000101011000010001100101101100111011101101010101010001111111000110110212121212221211122121222221122121221111222212111122112112111222211111221111111111111111111111111111", "positions_angstrom": [[1.927, 1.31, 7.431], [8.781, 8.487, 11.914], [3.949, 4.829, 5.66], [0.362, 1.265, 5.31], [1.901, 1.433, 5.798], [4.692, 8.739, 5.176], [6.809, 6.472, 12.047], [2.369, 4.428, 5.79], [1.546, 1.516, 11.954], [0.579, 6.617, 7.234], [9.291, 5.843, 11.601], [5.696, 5.513, 11.347], [9.398, 4.539, 7.011], [5.057, 4.369, 7.86], [8.849, 8.543, 5.856], [2.846, 0.21, 5.284], [1.098, 9.355, 11.692], [0.757, 1.27, 8.547], [10.086, 7.746, 5.134], [2.122, 8.178, 5.655], [8.858, 2.113, 13.485], [9.29, 8.729, 17.3], [7.41, 8.107, 5.223], [7.438, 3.297, 8.236], [5.442, 2.68, 9.812], [5.612, 6.641, 6.469], [4.843, 7.805, 9.176], [2.354, 7.879, 9.936], [5.364, 5.053, 6.43], [0.719, 4.048, 11.618], [4.597, 2.895, 11.164], [6.166, 9.104, 7.294], [8.04, 3.655, 6.759], [3.087, 3.33, 10.805], [10.352, 4.985, 9.327], [8.937, 8.335, 9.002], [9.86, 1.13, 7.743], [0.607, 0.255, 12.321], [7.377, 0.895, 11.536], [0.851, 2.462, 9.606], [2.357, 2.89, 5.236], [8.49, 9.799, 9.551], [8.185, 7.027, 11.353], [6.804, 4.389, 5.948], [1.591, 2.828, 11.013], [1.598, 4.3, 7.245], [3.972, 8.862, 11.594], [5.981, 8.136, 5.986], [9.641, 0.56, 11.517], [1.528, 5.65, 5.035], [8.64, 1.899, 11.918], [9.491, 1.085, 6.156], [6.114, 3.851, 8.956], [8.904, 10.156, 5.704], [3.611, 9.394, 7.482], [0.962, 7.053, 5.716], [5.3, 4.084, 12.037], [10.426, 8.085, 9.564], [8.028, 7.215, 9.742], [1.129, 10.38, 9.338], [8.853, 3.234, 11.02], [8.143, 9.874, 11.14], [3.865, 7.674, 10.445], [8.875, 8.168, 7.43], [4.966, 9.235, 8.373], [0.256, 5.11, 7.749], [6.408, 5.091, 9.947], [9.891, 4.55, 10.834], [3.306, 9.262, 5.882], [1.157, 8.954, 10.099], [5.018, 10.332, 9.558], [8.444, 2.309, 5.936], [2.856, 6.959, 25.155], [4.617, 3.416, 19.525], [2.852, 1.71, 25.158], [1.674, 9.616, 19.037], [6.353, 9.399, 25.214], [8.264, 0.466, 19.008], [4.601, 1.749, 23.204], [4.626, 5.991, 19.521], [9.854, 5.588, 23.684], [4.604, 3.003, 24.788], [1.105, 8.251, 24.785], [9.673, 1.835, 17.902], [8.102, 8.252, 24.785], [4.196, 8.498, 19.279], [1.145, 7.29, 21.206], [9.836, 0.645, 21.597], [8.103, 1.752, 23.203], [1.104, 3.001, 24.786], [0.922, 2.165, 21.101], [2.854, 9.4, 25.217], [2.918, 8.49, 21.4], [1.105, 4.473, 23.397], [1.1, 1.751, 23.202], [2.854, 4.151, 25.215], [9.852, 6.956, 25.156], [8.101, 7.002, 23.201], [8.007, 5.749, 19.824], [3.464, 7.039, 17.913], [6.352, 6.958, 25.155], [9.854, 4.147, 25.209], [2.841, 5.84, 21.589], [2.856, 10.838, 23.689], [0.336, 7.712, 18.246], [6.353, 1.71, 25.158], [6.354, 5.588, 23.684], [1.112, 3.973, 19.85], [10.003, 5.938, 21.509], [8.063, 7.305, 21.053], [6.28, 4.638, 19.723], [8.103, 9.725, 23.398], [6.354, 10.838, 23.688], [9.854, 9.396, 25.209], [6.354, 4.15, 25.212], [8.202, 1.725, 21.034], [4.602, 7.0, 23.198], [10.67, 3.407, 17.126], [6.58, 3.125, 21.022], [2.604, 0.463, 21.479], [6.218, 5.816, 21.524], [4.603, 4.473, 23.398], [4.603, 8.25, 24.786], [1.892, 7.732, 17.0], [8.533, 3.08, 19.131], [8.104, 3.003, 24.786], [4.815, 2.001, 21.039], [2.982, 4.563, 20.001], [4.604, 9.723, 23.399], [9.686, 3.199, 21.372], [9.707, 4.641, 19.777], [4.771, 7.332, 21.149], [9.855, 10.838, 23.686], [1.108, 9.724, 23.399], [2.854, 5.588, 23.685], [8.103, 4.474, 23.396], [1.322, 5.254, 15.231], [6.386, 8.344, 21.452], [10.028, 8.122, 20.248], [1.911, 6.805, 19.442], [2.829, 5.0, 17.778], [9.854, 1.706, 25.158], [1.103, 6.999, 23.201], [5.728, 4.45, 14.972], [4.542, 1.468, 11.884], [6.52, 9.727, 17.028], [5.218, 10.207, 11.682], [10.204, 5.918, 18.234], [6.548, 4.68, 17.691], [2.65, 2.889, 15.818], [4.276, 6.292, 11.168], [3.081, 9.867, 20.025], [10.118, 7.505, 14.517], [6.245, 5.6, 16.157], [1.711, 4.161, 16.505], [0.278, 0.221, 13.865], [2.924, 2.972, 21.293], [7.814, 9.417, 18.107], [10.393, 0.577, 16.41], [9.248, 0.877, 15.008], [6.64, 9.164, 11.196], [6.397, 0.71, 21.539], [0.48, 1.481, 19.286], [4.252, 0.675, 19.526], [5.296, 1.622, 15.542], [5.454, 10.113, 13.381], [8.28, 9.989, 14.785], [4.888, 6.809, 16.536], [7.312, 8.141, 19.201], [8.274, 1.904, 16.154], [7.682, 6.403, 15.605]]}, "run_times": ["melt and quench of 2 cells with the learned potential PET-MAD, 64 runs (171 atoms): 2,789 to 5,677 s each on 4 vCPUs (AMD EPYC, Intel Xeon).", "r²SCAN relaxation, 128 runs (171 atoms): 146 to 1,477 s each on 16 vCPUs (AMD EPYC, Intel Xeon).", "HSE06 single point, 4 runs (171 atoms): 483 to 1,180 s each on 16 vCPUs (AMD EPYC, Intel Xeon)."]}